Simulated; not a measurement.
{"formula": "Ba2Cu3VS6", "space_group": "C2/c", "property": "relaxed structure and formation energy", "method": {"name": "r²SCAN", "program": "dft", "known_error": "On compounds other than oxides and halides in our tests, it missed measured formation enthalpies by 0.06 eV per atom and volumes by 1.6% on average. Its competing phases and elements may have used any of our builds. Put on one zero, their energies agreed within 0.13 meV per atom in nine of ten, but about one magnetic run in fifty ended in another state."}, "notes": ["A learned potential took the relaxation's first steps, and DFT finished it. No distortion of lower symmetry was looked for, except any that an order of spins or orbitals brings, so the crystal may be unstable against one.", "The hull is built from a list of measured and predicted phases of these elements, in the same method. Most of those were relaxed by a learned potential and then loosely by DFT, which in a few left the potential's cell as it was.", "In our tests the cohesive energies of 22 transition metals missed by 0.4 eV per atom on average, and a compound carries its elements' errors in proportion.", "A label such as Cu1 counts that element's sites, in the structure's order.", "The formation energy is relative to bcc Ba, fcc Cu, bcc V and orthorhombic S₈.", "Our list of phases has no other structure of this formula, so none was compared.", "r²SCAN puts Cu's and Ag's filled d levels too high, so such a compound's gap is typically 0.6 to 1.1 eV too narrow, and can close."], "values": {"formation_energy_eV_per_atom": -1.265, "energy_above_hull_meV_per_atom": 23, "cohesive_energy_eV_per_atom": 4.44, "band_gap_eV": 0.8, "gap_is_direct": false, "least_direct_gap_eV": 0.9, "density_g_per_cm3": 4.46, "volume_Å3_per_atom": 21.98, "magnetic_order": "none", "dimensions_of_bonding": 3, "is_polar": false, "nearest_neighbours_Å": {"V–S": 2.16, "Cu–S": 2.24, "Ba–S": 3.15}, "neighbours": {"Ba": "10 S (9 at 3.15 to 3.63 and 1 at 4.09 Å), 5 Cu at 3.64 to 4.01 Å and 1 V at 4.04 Å [1 more S at 4.25 Å]", "Cu1": "4 S at 2.33 Å, 2 Cu at 2.68 Å and 1 V at 2.73 Å [CuS₄ tetrahedron, angles 101 to 112°]", "Cu2": "4 S at 2.24 to 2.46 Å, 1 V at 2.65 Å and 1 Cu at 2.68 Å [CuS₄ tetrahedron, uneven bonds, angles 103 to 118°]", "V": "4 S (2 at 2.16 and 2 at 2.18 Å) and 3 Cu (2 at 2.65 and 1 at 2.73 Å) [VS₄ tetrahedron]", "S1": "1 V at 2.18 Å, 3 Cu (1 at 2.31, 1 at 2.33 and 1 at 2.46 Å) and 2 Ba at 3.40 and 3.61 Å", "S2": "2 Cu at 2.24 and 2.33 Å (72° apart) and 4 Ba at 3.15 to 3.63 Å", "S3": "1 V at 2.16 Å, 1 Cu at 2.27 Å (V–S–Cu 74°) and 4 Ba (3 at 3.31 to 3.54 and 1 at 4.09 Å)"}, "lowest_mixture_of_other_formulas": [{"formula": "Cu3VS4", "space_group": "P-43m", "share_of_atoms": 0.667, "formation_energy_eV_per_atom": -0.718, "structure_is_from": "the Materials Project"}, {"formula": "BaS", "space_group": "Fm-3m", "share_of_atoms": 0.333, "formation_energy_eV_per_atom": -2.428, "structure_is_from": "the Materials Project"}], "energy_above_that_mixture_meV_per_atom": 23}, "structure": {"cell": {"a": 15.148, "b": 8.961, "c": 10.634, "beta": 133.05}, "sites": [["Ba", "8f", 0.1819, 0.0334, 0.0571], ["Cu", "4e", 0, 0.6651, 0.25], ["Cu", "8f", 0.0103, 0.3348, 0.508], ["V", "4e", 0, 0.3609, 0.25], ["S", "8f", 0.1139, 0.5005, 0.9812], ["S", "8f", 0.1214, 0.1871, 0.7399], ["S", "8f", 0.1209, 0.2268, 0.2554]], "relaxed_in": "r²SCAN", "before_relaxation": {"source": "a calculated one from the Materials Project", "space_group": "C2/c", "cell": {"a": 15.215, "b": 8.982, "c": 10.759, "beta": 133.36}, "sites": [["Ba", "8f", 0.18, 0.0349, 0.0556], ["Cu", "4e", 0, 0.6659, 0.25], ["Cu", "8f", 0.0116, 0.3348, 0.5076], ["V", "4e", 0, 0.3614, 0.25], ["S", "8f", 0.1157, 0.4998, 0.982], ["S", "8f", 0.1201, 0.1845, 0.7379], ["S", "8f", 0.1216, 0.2265, 0.2566]]}}, "notes_on_the_results": {"notes": ["Through its 10 S, Ba shares faces with 4 Ba, edges with 4 Ba, 6 Cu and 2 V, and corners with 4 Ba, 6 Cu and 2 V. Through its 4 S, Cu1 shares edges with 4 Ba, 2 Cu and 1 V, and corners with 4 Ba and 2 Cu (Cu–S–Cu 117°). Through its 4 S, Cu2 shares edges with 4 Ba, 2 Cu and 1 V, and corners with 4 Ba, 1 Cu (Cu–S–Cu 117°) and 1 V. Through its 4 S, V shares edges with 4 Ba and 3 Cu, and corners with 4 Ba and 2 Cu.", "The relaxed crystal is itself among the listed phases, one from the Materials Project, and the Materials Project or the COD lists a sample in its space group.", "No lower state came from starting with parallel spins.", "The band gap is indirect, from a point near k = (0.53, 0, −0.05) to a point near k = (0, 0.61, 0). The least direct gap lies at a point near k = (0.95, 0.12, −0.03). Here k is in the reciprocal axes of the conventional cell."]}, "run_times": {"relaxation_and_ground_state": ["The learned potential PET-OMat, first guess at the structure, which DFT may not use (24 atoms): 7 s on 4 vCPUs (Intel Xeon).", "r²SCAN single point, 4 runs (24 atoms): from 9 s (3×3×3 k-mesh, spin-polarised, light settings) to 18 s (96 k-points) on 16 vCPUs (AMD EPYC), summing to 54 s.", "r²SCAN single point (24 atoms, 3×3×3 k-mesh, light settings): 17 s on 4 vCPUs (AMD EPYC).", "r²SCAN relaxation (24 atoms, 45 k-points, 7 steps): 23 s on 16 vCPUs (AMD EPYC).", "r²SCAN single point with band energies, 3 runs (24 atoms, 45 k-points): from 15 s (bands at 30 k-points) to 23 s (bands at 70 k-points) on 16 vCPUs (AMD EPYC), summing to 59 s.", "Together these used 38 vCPU-minutes."]}}